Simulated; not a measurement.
{"formula": "LaZn2", "space_group": "P6/mmm", "property": "orbital make-up of the electronic states", "method": {"name": "r²SCAN, with Löwdin's projections of the states", "program": "our DFT code", "known_error": "In our tests on 61 crystals, our DFT code and VASP agreed within 0.05 eV on a centre and 1 point on a share nine times in ten, but another choice of orbitals often changes a share by 10 to 60% of itself, and typically moves a centre by 0.1 eV, or by 0.3 for an early metal's d and 0.7 for a metal's p."}, "notes": ["Our DFT code projects the states on free atoms' orbitals, made orthogonal by Löwdin's method, and our own script averages over energy, so counts and shares are approximate.", "A shell's centre is the mean energy of the middle 80% of its filled states, over all its element's atoms, and its marks are the means around their 10% and 90% points. Its count includes its share of the bonds, so a formally empty shell has one too.", "In our tests against measurement (in arXiv:1505.05245 and arXiv:2007.11150), r²SCAN put the d states of Zn and Cd 1.6 to 3.2 eV too high.", "Energies are from the Fermi level, and states are counted down to −12 eV, or −17 for La 5d and Zn 3d. A shell may have gaps between its marks, so its centre is a mean and needn't be a level. Weight in a distant band can pull a mark far out, and the centre too.", "Densities of states are of both spins, and are converged to about 5%, except beside narrow peaks and in dips. Those at the Fermi level are averaged over about 0.1 eV, so beside a steep edge they take in its tail.", "The rest of the states lies in shells that aren't named, such as most elements' outer s, or in no orbital, as between the atoms. Most metals' empty p shells aren't projected on, so their neighbours' counts and shares take in part of that weight.", "The d shell of La is wide enough to take in part of the neighbours' states, so its weight in the filled states and at the Fermi level can be too high.", "The f shell of La is empty in the free atom, so its count is mixed in from other states, and its weight in the filled states and at the Fermi level depends much on the projection."], "caution": "The crystal's structure or ground state is in some doubt; see the notes after the results.", "structure": {"cell": {"a": 4.591, "c": 3.757}, "sites": [["La", "1a", 0, 0, 0], ["Zn", "2d", "1/3", "2/3", 0.5]], "relaxed_in": "r²SCAN", "starting_structure": "a calculated one from the Alexandria database"}, "values": {"filled_shells": {"La 5d": {"electrons_per_atom": 2.8, "centre_eV": -1.8, "lower_mark_eV": -5.3, "upper_mark_eV": -0.2}, "La 4f": {"electrons_per_atom": 0.2, "centre_eV": -1.1, "lower_mark_eV": -4.6, "upper_mark_eV": -0.1}, "Zn 3d": {"electrons_per_atom": 9.9, "centre_eV": -7.25, "lower_mark_eV": -7.6, "upper_mark_eV": -6.9}}, "states_at_the_fermi_level_per_eV_per_atom": 0.92, "mean_states_per_eV_per_atom_in_ranges_from_the_fermi_level": {"−1.5 to 0 eV": 0.66, "−0.3 to 0 eV": 0.85, "0 to 0.3 eV": 0.91, "0 to 1.5 eV": 0.62}, "shares_at_the_fermi_level_percent": {"La 5d": 56, "La 4f": 5, "Zn 3d": 1, "the rest": 38}, "states_at_the_fermi_level_per_eV_per_atom_of_its_element": {"La 5d": 1.53, "La 4f": 0.15, "Zn 3d": 0.012}}, "ground_state": {"method": "r²SCAN", "program": "our DFT code", "energy_above_hull_meV_per_atom": 28, "magnetic_order": "ferromagnetic"}, "notes_on_the_results": {"notes": ["Within 1.5 eV of the Fermi level the density of states, per eV and atom and averaged over about 0.1 eV, is highest (0.93) at +0.10 eV. It stays above half of that from −1.28 to +0.83 eV. Within 1.5 eV of the Fermi level it is lowest (0.26) at the lower end of that range.", "The remaining notes are on the crystal's structure and ground state.", "The crystal lies 28 meV per atom above another structure of this formula, one from the Materials Project in space group Imma.", "DFT often gives a metal weak moments that the real one lacks, so this one's may not be real."]}, "run_times": {"this_property": ["Our DFT code, r²SCAN single point with density of states (3 atoms, 810 k-points, 5,202-point k-mesh for the density of states, spin-polarised): 41 s on 4 vCPUs (Intel Xeon)."]}}